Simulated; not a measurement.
{"formula": "Eu3Cu8Sn4", "space_group": "P6_3mc", "property": "Mössbauer parameters", "of": {"nucleus": "119Sn"}, "method": {"name": "r²SCAN", "program": "dft", "known_error": "In our tests its isomer shifts missed 27 measured ones by 0.12 mm/s on average, and its splittings were typically a quarter off, and too large for tin(II)."}, "notes": ["The parameters are for atoms at rest. Velocities are for the γ ray of 23.87 keV. The splitting has the sign of eQVzz, for the excited level's tabulated quadrupole moment Q of −132 mb (Stone, IAEA, INDC(NDS)-0833, 2021). A site's number counts its element's sites in the structure's order.", "The hyperfine field rests on the calculated magnetic order, leaves out its orbital and dipolar parts, and isn't given as a value. At Sb in Pd₂MnSb it was 15% too large (Phys. Rev. C 13, OSTI 7362589).", "The isomer shift is against CaSnO₃ or SnO₂, from the density at the nucleus by a straight line that is fitted to the measured shifts of 27 sites. How well it ranks similar crystals hasn't been tested.", "Spin–orbit coupling is left out, which can move the gradients at and beside Eu and Sn. In our tests it moved some heavy elements' by next to nothing, and Bi's in Bi₂Se₃ by over half.", "The gradients are those of the magnetic state, whose order, uneven filling of the orbitals or slight distortion can give a site a gradient or an asymmetry that the structure's symmetry forbids.", "Where the asymmetry is near 1, the signs and Vzz's axis say little.", "A range runs over a site's atoms, which the magnetic state makes differ.", "The remaining notes are on the crystal's structure and ground state.", "r²SCAN puts Eu's filled 4f levels too high, which narrows the gap of a compound of divalent Eu or closes it, and its volume can be 5% too small.", "r²SCAN can choose the wrong magnetic order in a metal."], "caution": "The crystal's structure or ground state is in some doubt; see the notes after the results.", "structure": {"cell": {"a": 9.18, "c": 7.761}, "sites": [["Eu", "6c", 0.4751, 0.5249, 0], ["Cu", "2a", 0, 0, 0.2273], ["Cu", "2b", "1/3", "2/3", 0.3303], ["Cu", "6c", 0.0987, 0.9013, 0.9794], ["Cu", "6c", 0.1615, 0.8385, 0.6739], ["Sn", "2b", "1/3", "2/3", 0.6855], ["Sn", "6c", 0.1671, 0.8329, 0.2949]], "relaxed_in": "r²SCAN", "starting_structure": "a measured one from the Crystallography Open Database"}, "values": {"sites": {"Sn1": {"isomer_shift_mm_per_s": 1.81, "quadrupole_splitting_mm_per_s": {"from": 0.09, "to": 0.12}, "Vzz_1e21_V_per_m2": {"from": -1.5, "to": -1.06}, "asymmetry": 0, "Vzz_axis": "along c (towards a neighbouring Cu)", "contact_hyperfine_field_T": null}, "Sn2": {"isomer_shift_mm_per_s": 1.62, "quadrupole_splitting_mm_per_s": 0.43, "Vzz_1e21_V_per_m2": -4.5, "asymmetry": 0.95, "Vzz_axis": "at right angles to c", "contact_hyperfine_field_T": null}}, "mean_isomer_shift_mm_per_s": 1.67}, "ground_state": {"method": "r²SCAN", "program": "dft", "energy_above_hull_meV_per_atom": 15, "magnetic_order": "antiferromagnetic", "kind_of_order_is_decided_in_this_method": false}, "notes_on_the_results": {"notes": ["At Sn1, a coarser mesh of k-points changes the quadrupole splitting by 0.01 mm/s.", "At Sn1 the calculation gives a contact hyperfine field of size 1.6 to 20.0 T.", "At Sn2 the calculation gives a contact hyperfine field of size 2.1 to 16.4 T.", "By Löwdin's projections, Sn1's valence shell holds 1.35 s and 3.20 p electrons, of which the p orbital along the axis of Vzz holds 1.07 electrons, and the two across it 1.06 each on average; Sn2's valence shell holds 1.37 s and 3.36 p electrons, of which the p orbital along the axis of Vzz holds 1.15 electrons, and the two across it 1.11 each on average. These counts move charge from anions to cations, so they compare only between sites with like neighbours, and to about 0.03 electron. In our tests an imbalance of under 0.2 electron followed the gradient poorly. In a few test crystals an s electron was worth about +3.6 mm/s of shift, and a p electron −0.4.", "The remaining notes are on the crystal's structure and ground state.", "The magnetic order is undecided, since the lowest states are too close to rank with confidence.", "Spin–orbit coupling takes the ground state's density of states at the Fermi level from 0.53 to 0.70 per eV per atom. So large a change may come from a sharp peak, and is then unreliable."]}, "run_times": {"this_property": ["r²SCAN single point with electric field gradients, 2 runs (60 atoms, spin-polarised): 14 min (75 k-points) and 51 min (144 k-points) on 16 vCPUs (Intel Xeon).", "r²SCAN single point (60 atoms, 144 k-points, spin-polarised): 97 min on 16 vCPUs (Intel Xeon).", "Together these used 43 vCPU-hours."]}}